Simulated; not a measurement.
{"formula": "Mo2GeC", "space_group": "P6_3/mmc", "property": "Bader charges", "method": {"name": "r²SCAN, with Bader's analysis of the density", "program": "our DFT code", "known_error": "In our tests on over 100 crystals, our DFT code's and VASP's mean charges of an element differed by 0.01 e in the median, and by about 0.3 e at most, in perchlorates, where our DFT code's match a calculation with all the electrons."}, "notes": ["A Bader charge is not an oxidation state: in a salt it's usually smaller, and in an alloy it also counts how the atoms share the space.", "Our own script averages the atoms' charges, and gives any maximum of the density on a bond between two like atoms of a non-metal or metalloid to those atoms.", "Electrons between the atoms, as in an electride, count as an atom's unless the density has a maximum there."], "structure": {"cell": {"a": 3.139, "c": 12.443}, "sites": [["Mo", "4f", "1/3", "2/3", 0.5898], ["Ge", "2c", "1/3", "2/3", 0.25], ["C", "2a", 0, 0, 0]], "relaxed_in": "r²SCAN", "starting_structure": "a calculated one from the Open Quantum Materials Database"}, "values": {"mean_charges_e": {"Mo": 0.99, "Ge": -0.49, "C": -1.49}, "mean_basin_volumes_Å3": {"Mo": 13.1, "Ge": 17.4, "C": 9.4}}, "ground_state": {"method": "r²SCAN", "program": "our DFT code", "energy_above_hull_meV_per_atom": 96, "magnetic_order": "none"}, "run_times": {"this_property": ["Our DFT code, r²SCAN single point with Bader charges (8 atoms, 1,024 k-points): 12 s on 4 vCPUs (AMD EPYC)."]}}